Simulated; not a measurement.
{"material": "amorphous Mg₂Y₂O₅ on GaN", "family": "amorphous insulators on GaN and silicon carbide", "design": {"channel": "GaN", "host": "Y", "guest": "Mg", "share": 0.5, "nitrogen": 0}, "what": "one periodic stack of amorphous Mg₂Y₂O₅ and GaN(0001), with two interfaces", "formula": "Ga120Mg26Y26H18N120O74", "method": "Quenched from the melt with the learned potential PET-MAD, and partly relaxed in r²SCAN with the channel's inner planes held. The barriers use this stack's line-up, HSE06 edges for the channel, and dielectric-dependent PBE0 edges for the vibrating glass. The channel is two mirrored halves, whose backs are capped with hydrogen and face each other across a gap.", "check_against_measurements": {"summary": "Barriers for holes were compared with 18 photoemission values from three groups, mostly of simple oxides on GaN. A change of insulator within one group's values was 0.63 eV off, against 1.03 eV for predicting no change, but among the metal oxides alone it was hardly better than predicting no change. Barriers for electrons failed the same check (1.6 eV off, no better than no change), and oxynitrides, the interface's own dipole and the other properties are unchecked.", "properties": {"barrier for holes": {"bar": "missed, with an error in a change of 0.63 eV, where 0.5 was allowed and predicting no change gives 1.03", "least_change_taken_as_resolved": "0.65 eV"}}, "failed": {"barrier for electrons": "an error in a change of 1.63 eV, against a bar of 0.50 and 1.60 for predicting no change"}}, "known_limit": "Against 12 measured cases on GaN and SiC, ten of this method's conduction edges were within about 0.8 eV, as often high as low. MgO's was about 3 eV too low, and that of an oxide of Al and Ti 1.5 eV too high. So a change in the barrier for electrons between insulators was no better than predicting none.", "caveats": ["By our own rule, a cell is partly crystallised if its cations' strongest Bragg peak is over half a perfect crystal's. Glassy ones have 0.15 to 0.4 of it, and some lie between.", "The hybrid's gaps of these glasses can miss those of real films by about 2 eV either way. Silica's is 9.9 eV against a measured 8.9 (Afanas'ev and Stesmans, 2000), and MgO's barriers on GaN are 2.3 eV for holes and 0.1 for electrons, against a measured 1.2 and 2.8 (Supardan and colleagues, 2019)."], "against_photoemission": "This very pair wasn't compared. In the check's MgO on GaN, the insulator's conduction edge over the channel's valence edge is 2.91 eV below one group's measured value, and the barrier for holes is 1.12 eV above one group's measured value. This design may miss by another amount.", "quench_ps": 13.8, "partly_crystallised": false, "strongest_bragg_peak_of_the_cations": 0.354, "barriers_ev": {"electrons": 0.74, "holes": 1.774}, "r2scan_gap_at_one_k_point_ev": 2.428, "largest_force_left_ev_angstrom": 0.118, "structure_from_learned_potential": {"lattice_angstrom": [[9.567, 5.524, 0.0], [-9.567, 5.524, 0.0], [0.0, 0.0, 46.617]], "sites_fractional": [["Ga", 0.0098, 0.5044, 0.6016], ["Ga", 0.1617, 0.8292, 0.6018], ["Ga", 0.0056, 0.0055, 0.603], ["Ga", 0.1696, 0.3407, 0.6021], ["Ga", 0.3412, 0.6718, 0.6019], ["Ga", 0.3318, 0.1709, 0.6004], ["Ga", 0.5037, 0.506, 0.6026], ["Ga", 0.6669, 0.8359, 0.6035], ["Ga", 0.5015, 0.004, 0.6026], ["Ga", 0.6662, 0.3367, 0.6019], ["Ga", 0.8317, 0.6813, 0.5982], ["Ga", 0.8361, 0.1728, 0.6042], ["N", 0.1723, 0.669, 0.5877], ["N", 0.3318, 0.0008, 0.589], ["N", 0.1671, 0.1731, 0.5876], ["N", 0.337, 0.5036, 0.588], ["N", 0.5043, 0.8404, 0.5882], ["N", 0.5019, 0.3377, 0.5882], ["N", 0.6613, 0.6714, 0.5864], ["N", 0.8351, 0.0044, 0.59], ["N", 0.6694, 0.1715, 0.5891], ["N", 0.8381, 0.5071, 0.5902], ["N", 0.0044, 0.8414, 0.587], ["N", 0.0002, 0.3353, 0.5884], ["Ga", 0.1678, 0.667, 0.546], ["Ga", 0.3333, 0.9998, 0.5466], ["Ga", 0.1662, 0.1674, 0.5461], ["Ga", 0.3339, 0.5003, 0.5464], ["Ga", 0.5009, 0.8342, 0.5465], ["Ga", 0.5003, 0.3344, 0.5462], ["Ga", 0.6647, 0.6672, 0.5454], ["Ga", 0.8334, 0.0004, 0.5473], ["Ga", 0.6673, 0.1669, 0.5467], ["Ga", 0.8342, 0.5006, 0.5467], ["Ga", 0.0016, 0.8355, 0.5456], ["Ga", 0.9998, 0.3329, 0.5464], ["N", 0.0, 0.5, 0.5324], ["N", 0.1667, 0.8333, 0.5324], ["N", 0.0, 0.0, 0.5324], ["N", 0.1667, 0.3333, 0.5324], ["N", 0.3333, 0.6667, 0.5324], ["N", 0.3333, 0.1667, 0.5324], ["N", 0.5, 0.5, 0.5324], ["N", 0.6667, 0.8333, 0.5324], ["N", 0.5, 0.0, 0.5324], ["N", 0.6667, 0.3333, 0.5324], ["N", 0.8333, 0.6667, 0.5324], ["N", 0.8333, 0.1667, 0.5324], ["Ga", 0.0, 0.5, 0.4904], ["Ga", 0.1667, 0.8333, 0.4904], ["Ga", 0.0, 0.0, 0.4904], ["Ga", 0.1667, 0.3333, 0.4904], ["Ga", 0.3333, 0.6667, 0.4904], ["Ga", 0.3333, 0.1667, 0.4904], ["Ga", 0.5, 0.5, 0.4904], ["Ga", 0.6667, 0.8333, 0.4904], ["Ga", 0.5, 0.0, 0.4904], ["Ga", 0.6667, 0.3333, 0.4904], ["Ga", 0.8333, 0.6667, 0.4904], ["Ga", 0.8333, 0.1667, 0.4904], ["N", 0.1667, 0.6667, 0.4767], ["N", 0.3333, 1.0, 0.4767], ["N", 0.1667, 0.1667, 0.4767], ["N", 0.3333, 0.5, 0.4767], ["N", 0.5, 0.8333, 0.4767], ["N", 0.5, 0.3333, 0.4767], ["N", 0.6667, 0.6667, 0.4767], ["N", 0.8333, 1.0, 0.4767], ["N", 0.6667, 0.1667, 0.4767], ["N", 0.8333, 0.5, 0.4767], ["N", 0.0, 0.8333, 0.4767], ["N", 1.0, 0.3333, 0.4767], ["Ga", 0.1667, 0.6667, 0.4347], ["Ga", 0.3333, 1.0, 0.4347], ["Ga", 0.1667, 0.1667, 0.4347], ["Ga", 0.3333, 0.5, 0.4347], ["Ga", 0.5, 0.8333, 0.4347], ["Ga", 0.5, 0.3333, 0.4347], ["Ga", 0.6667, 0.6667, 0.4347], ["Ga", 0.8333, 1.0, 0.4347], ["Ga", 0.6667, 0.1667, 0.4347], ["Ga", 0.8333, 0.5, 0.4347], ["Ga", 0.0, 0.8333, 0.4347], ["Ga", 1.0, 0.3333, 0.4347], ["N", 0.0, 0.5, 0.421], ["N", 0.1667, 0.8333, 0.421], ["N", 0.0, 0.0, 0.421], ["N", 0.1667, 0.3333, 0.421], ["N", 0.3333, 0.6667, 0.421], ["N", 0.3333, 0.1667, 0.421], ["N", 0.5, 0.5, 0.421], ["N", 0.6667, 0.8333, 0.421], ["N", 0.5, 0.0, 0.421], ["N", 0.6667, 0.3333, 0.421], ["N", 0.8333, 0.6667, 0.421], ["N", 0.8333, 0.1667, 0.421], ["Ga", 0.0, 0.5, 0.379], ["Ga", 0.1667, 0.8333, 0.379], ["Ga", 0.0, 0.0, 0.379], ["Ga", 0.1667, 0.3333, 0.379], ["Ga", 0.3333, 0.6667, 0.379], ["Ga", 0.3333, 0.1667, 0.379], ["Ga", 0.5, 0.5, 0.379], ["Ga", 0.6667, 0.8333, 0.379], ["Ga", 0.5, 0.0, 0.379], ["Ga", 0.6667, 0.3333, 0.379], ["Ga", 0.8333, 0.6667, 0.379], ["Ga", 0.8333, 0.1667, 0.379], ["N", 0.1667, 0.6667, 0.3653], ["N", 0.3333, 1.0, 0.3653], ["N", 0.1667, 0.1667, 0.3653], ["N", 0.3333, 0.5, 0.3653], ["N", 0.5, 0.8333, 0.3653], ["N", 0.5, 0.3333, 0.3653], ["N", 0.6667, 0.6667, 0.3653], ["N", 0.8333, 1.0, 0.3653], ["N", 0.6667, 0.1667, 0.3653], ["N", 0.8333, 0.5, 0.3653], ["N", 0.0, 0.8333, 0.3653], ["N", 1.0, 0.3333, 0.3653], ["H", 0.3333, 1.0, 0.3434], ["H", 0.1667, 0.1667, 0.3434], ["H", 0.3333, 0.5, 0.3434], ["H", 0.5, 0.8333, 0.3434], ["H", 0.6667, 0.6667, 0.3434], ["H", 0.6667, 0.1667, 0.3434], ["H", 0.8333, 0.5, 0.3434], ["H", 0.0, 0.8333, 0.3434], ["H", 1.0, 0.3333, 0.3434], ["Ga", 0.9947, 0.4901, 0.0006], ["Ga", 0.1656, 0.8309, 0.0008], ["Ga", 0.9997, 0.995, 0.9986], ["Ga", 0.1652, 0.3263, 0.9991], ["Ga", 0.3337, 0.6588, 0.0015], ["Ga", 0.3321, 0.1602, 0.0006], ["Ga", 0.4991, 0.4925, 0.0008], ["Ga", 0.6673, 0.8264, 0.9996], ["Ga", 0.4994, 0.9947, 0.0001], ["Ga", 0.6647, 0.3287, 0.001], ["Ga", 0.8324, 0.6602, 0.9993], ["Ga", 0.8317, 0.1591, 0.9983], ["N", 0.1644, 0.6607, 0.0131], ["N", 0.3334, 0.9945, 0.0143], ["N", 0.1644, 0.1605, 0.0135], ["N", 0.331, 0.4914, 0.0142], ["N", 0.5007, 0.8281, 0.0136], ["N", 0.4978, 0.3264, 0.0147], ["N", 0.6665, 0.6608, 0.0138], ["N", 0.8331, 0.9948, 0.0129], ["N", 0.6673, 0.1616, 0.0134], ["N", 0.8321, 0.4956, 0.0142], ["N", 0.9974, 0.8286, 0.0135], ["N", 0.998, 0.3252, 0.0132], ["Ga", 0.1663, 0.666, 0.0555], ["Ga", 0.3337, 0.9996, 0.0559], ["Ga", 0.1662, 0.1659, 0.0554], ["Ga", 0.3329, 0.4983, 0.0558], ["Ga", 0.5006, 0.833, 0.0556], ["Ga", 0.4997, 0.3325, 0.0561], ["Ga", 0.6669, 0.6661, 0.0556], ["Ga", 0.8337, 0.9997, 0.0551], ["Ga", 0.6673, 0.1661, 0.0554], ["Ga", 0.8332, 0.4999, 0.0558], ["Ga", 0.9993, 0.833, 0.0554], ["Ga", 0.9998, 0.3318, 0.0553], ["N", 0.0, 0.5, 0.0694], ["N", 0.1667, 0.8333, 0.0694], ["N", 0.0, 0.0, 0.0694], ["N", 0.1667, 0.3333, 0.0694], ["N", 0.3333, 0.6667, 0.0694], ["N", 0.3333, 0.1667, 0.0694], ["N", 0.5, 0.5, 0.0694], ["N", 0.6667, 0.8333, 0.0694], ["N", 0.5, 0.0, 0.0694], ["N", 0.6667, 0.3333, 0.0694], ["N", 0.8333, 0.6667, 0.0694], ["N", 0.8333, 0.1667, 0.0694], ["Ga", 0.0, 0.5, 0.1114], ["Ga", 0.1667, 0.8333, 0.1114], ["Ga", 0.0, 0.0, 0.1114], ["Ga", 0.1667, 0.3333, 0.1114], ["Ga", 0.3333, 0.6667, 0.1114], ["Ga", 0.3333, 0.1667, 0.1114], ["Ga", 0.5, 0.5, 0.1114], ["Ga", 0.6667, 0.8333, 0.1114], ["Ga", 0.5, 0.0, 0.1114], ["Ga", 0.6667, 0.3333, 0.1114], ["Ga", 0.8333, 0.6667, 0.1114], ["Ga", 0.8333, 0.1667, 0.1114], ["N", 0.1667, 0.6667, 0.1252], ["N", 0.3333, 1.0, 0.1252], ["N", 0.1667, 0.1667, 0.1252], ["N", 0.3333, 0.5, 0.1252], ["N", 0.5, 0.8333, 0.1252], ["N", 0.5, 0.3333, 0.1252], ["N", 0.6667, 0.6667, 0.1252], ["N", 0.8333, 1.0, 0.1252], ["N", 0.6667, 0.1667, 0.1252], ["N", 0.8333, 0.5, 0.1252], ["N", 0.0, 0.8333, 0.1252], ["N", 1.0, 0.3333, 0.1252], ["Ga", 0.1667, 0.6667, 0.1671], ["Ga", 0.3333, 1.0, 0.1671], ["Ga", 0.1667, 0.1667, 0.1671], ["Ga", 0.3333, 0.5, 0.1671], ["Ga", 0.5, 0.8333, 0.1671], ["Ga", 0.5, 0.3333, 0.1671], ["Ga", 0.6667, 0.6667, 0.1671], ["Ga", 0.8333, 1.0, 0.1671], ["Ga", 0.6667, 0.1667, 0.1671], ["Ga", 0.8333, 0.5, 0.1671], ["Ga", 0.0, 0.8333, 0.1671], ["Ga", 1.0, 0.3333, 0.1671], ["N", 0.0, 0.5, 0.1809], ["N", 0.1667, 0.8333, 0.1809], ["N", 0.0, 0.0, 0.1809], ["N", 0.1667, 0.3333, 0.1809], ["N", 0.3333, 0.6667, 0.1809], ["N", 0.3333, 0.1667, 0.1809], ["N", 0.5, 0.5, 0.1809], ["N", 0.6667, 0.8333, 0.1809], ["N", 0.5, 0.0, 0.1809], ["N", 0.6667, 0.3333, 0.1809], ["N", 0.8333, 0.6667, 0.1809], ["N", 0.8333, 0.1667, 0.1809], ["Ga", 0.0, 0.5, 0.2229], ["Ga", 0.1667, 0.8333, 0.2229], ["Ga", 0.0, 0.0, 0.2229], ["Ga", 0.1667, 0.3333, 0.2229], ["Ga", 0.3333, 0.6667, 0.2229], ["Ga", 0.3333, 0.1667, 0.2229], ["Ga", 0.5, 0.5, 0.2229], ["Ga", 0.6667, 0.8333, 0.2229], ["Ga", 0.5, 0.0, 0.2229], ["Ga", 0.6667, 0.3333, 0.2229], ["Ga", 0.8333, 0.6667, 0.2229], ["Ga", 0.8333, 0.1667, 0.2229], ["N", 0.1667, 0.6667, 0.2366], ["N", 0.3333, 1.0, 0.2366], ["N", 0.1667, 0.1667, 0.2366], ["N", 0.3333, 0.5, 0.2366], ["N", 0.5, 0.8333, 0.2366], ["N", 0.5, 0.3333, 0.2366], ["N", 0.6667, 0.6667, 0.2366], ["N", 0.8333, 1.0, 0.2366], ["N", 0.6667, 0.1667, 0.2366], ["N", 0.8333, 0.5, 0.2366], ["N", 0.0, 0.8333, 0.2366], ["N", 1.0, 0.3333, 0.2366], ["H", 0.3333, 1.0, 0.2585], ["H", 0.1667, 0.1667, 0.2585], ["H", 0.3333, 0.5, 0.2585], ["H", 0.5, 0.8333, 0.2585], ["H", 0.6667, 0.6667, 0.2585], ["H", 0.6667, 0.1667, 0.2585], ["H", 0.8333, 0.5, 0.2585], ["H", 0.0, 0.8333, 0.2585], ["H", 1.0, 0.3333, 0.2585], ["Mg", 0.4936, 0.3165, 0.9431], ["Mg", 0.7118, 0.074, 0.7954], ["O", 0.6897, 0.2435, 0.795], ["O", 0.8375, 0.3717, 0.6993], ["O", 0.8605, 0.9197, 0.7106], ["O", 0.5192, 0.673, 0.6966], ["O", 0.216, 0.8101, 0.7807], ["O", 0.3527, 0.1443, 0.8077], ["Y", 0.1605, 0.6539, 0.9401], ["O", 0.4607, 0.2892, 0.8597], ["Mg", 0.4221, 0.5425, 0.8118], ["Mg", 0.6591, 0.1669, 0.9422], ["O", 0.3172, 0.5806, 0.7828], ["Y", 0.4884, 0.4906, 0.8844], ["O", 0.604, 0.547, 0.8063], ["O", 0.766, 0.4897, 0.7548], ["Y", 0.2528, 0.8356, 0.7282], ["O", 0.3329, 0.6437, 0.9619], ["O", 0.5109, 0.5087, 0.6427], ["O", 0.5042, 0.6338, 0.9158], ["Y", 0.9985, 0.3162, 0.9291], ["Mg", 0.0312, 0.9707, 0.8831], ["O", 0.0059, 0.9932, 0.9584], ["O", 0.7668, 0.442, 0.8471], ["O", 0.4158, 0.5943, 0.8524], ["O", 0.1742, 0.3595, 0.6416], ["O", 0.1852, 0.5017, 0.9101], ["Y", 0.7513, 0.7912, 0.8054], ["O", 0.0144, 0.6625, 0.9087], ["O", 0.6715, 0.815, 0.9598], ["O", 0.4803, 0.1889, 0.6899], ["Mg", 0.3497, 0.5123, 0.6628], ["O", 0.0402, 0.3414, 0.7485], ["O", 0.2829, 0.8068, 0.8502], ["O", 0.9131, 0.1919, 0.8067], ["O", 0.8342, 0.6539, 0.9592], ["Y", 0.6444, 0.867, 0.7289], ["Mg", 0.3376, 0.9954, 0.9397], ["O", 0.8403, 0.1878, 0.6449], ["O", 0.6625, 0.8356, 0.6436], ["Y", 0.9829, 0.1248, 0.7361], ["Y", 0.8527, 0.5514, 0.6534], ["O", 0.6824, 0.7406, 0.7613], ["O", 0.6777, 0.4993, 0.906], ["O", 0.992, 0.1409, 0.9025], ["O", 0.9557, 0.8037, 0.8019], ["Y", 0.8665, 0.6477, 0.8782], ["O", 0.814, 0.7002, 0.6363], ["O", 0.7167, 0.1494, 0.8521], ["Mg", 0.1771, 0.1576, 0.9401], ["O", 0.8044, 0.6418, 0.6902], ["O", 0.3242, 0.1773, 0.6401], ["O", 0.3314, 0.1533, 0.9612], ["Mg", 0.482, 0.3319, 0.6598], ["O", 0.4305, 0.3935, 0.7507], ["Y", 0.5818, 0.3354, 0.816], ["Y", 0.6659, 0.2783, 0.8818], ["O", 0.0522, 0.4038, 0.845], ["Y", 0.4954, 0.8163, 0.9335], ["Mg", 0.3006, 0.2479, 0.7795], ["Mg", 0.2861, 0.2267, 0.8369], ["O", 0.7643, 0.0809, 0.753], ["O", 0.3345, 0.3455, 0.6867], ["Mg", 0.8205, 0.4808, 0.9398], ["O", 0.1676, 0.1347, 0.7518], ["O", 0.5006, 0.0093, 0.6425], ["O", 0.3213, 0.8237, 0.9129], ["Mg", 0.5016, 0.8408, 0.6653], ["Y", 0.3358, 0.2139, 0.7185], ["O", 0.9605, 0.4702, 0.7914], ["Y", 0.1121, 0.3952, 0.794], ["Y", 0.6594, 0.178, 0.6728], ["O", 0.6613, 0.3285, 0.9616], ["O", 0.1652, 0.836, 0.961], ["Y", 0.2224, 0.5845, 0.866], ["O", 0.8118, 0.3219, 0.9146], ["O", 0.8235, 0.1469, 0.958], ["Mg", 0.1726, 0.2006, 0.6598], ["Mg", 0.62, 0.5416, 0.7614], ["O", 0.5006, 0.1648, 0.9142], ["Y", 0.8268, 0.313, 0.7559], ["Mg", 0.9721, 0.8287, 0.7058], ["Mg", 0.1937, 0.8381, 0.8863], ["O", 0.0235, 0.0254, 0.6421], ["O", 0.8718, 0.8203, 0.907], ["Mg", 0.9982, 0.8212, 0.9399], ["O", 0.1644, 0.3181, 0.959], ["O", 0.6646, 0.3504, 0.6427], ["Mg", 0.2037, 0.674, 0.6609], ["O", 0.3582, 0.6757, 0.6411], ["O", 0.3302, 0.832, 0.6865], ["Y", 0.8281, 0.9744, 0.9293], ["O", 0.2745, 0.348, 0.8103], ["O", 0.0239, 0.5146, 0.6425], ["O", 0.6503, 0.9577, 0.903], ["O", 0.1916, 0.0018, 0.9087], ["Mg", 0.6613, 0.6404, 0.9407], ["O", 0.0242, 0.7008, 0.7285], ["O", 0.1133, 0.0991, 0.8514], ["O", 0.3455, 0.3241, 0.9137], ["Y", 0.9451, 0.1525, 0.8516], ["Mg", 0.3371, 0.4812, 0.9401], ["Y", 0.5927, 0.9181, 0.8565], ["Mg", 0.8404, 0.5358, 0.7169], ["Y", 0.0208, 0.3635, 0.6756], ["O", 0.6581, 0.9951, 0.6904], ["Mg", 0.6593, 0.672, 0.6651], ["O", 0.0305, 0.1849, 0.691], ["O", 0.2112, 0.5371, 0.6925], ["Y", 0.3015, 0.9888, 0.6629], ["Y", 0.1808, 0.9099, 0.8205], ["Y", 0.9788, 0.6593, 0.7752], ["Y", 0.8465, 0.0042, 0.6669], ["Mg", 0.3495, 0.1713, 0.8933], ["O", 0.0482, 0.8254, 0.8598], ["O", 0.5009, 0.9936, 0.9603], ["O", 0.5714, 0.8801, 0.8068], ["O", 0.1883, 0.9767, 0.7041], ["Mg", 0.387, 0.7806, 0.7846], ["O", 0.5003, 0.483, 0.9615], ["O", 0.1451, 0.801, 0.6412], ["O", 0.9818, 0.4755, 0.9606], ["Mg", 0.8596, 0.3464, 0.8255], ["O", 0.7837, 0.919, 0.8459], ["O", 0.4164, 0.7835, 0.7421], ["Y", 0.3474, 0.5575, 0.7286]]}, "structure_after_r2scan": {"lattice_angstrom": [[9.567, 5.524, 0.0], [-9.567, 5.524, 0.0], [0.0, 0.0, 46.617]], "sites_fractional": [["Ga", 0.0088, 0.5059, 0.6017], ["Ga", 0.1618, 0.8305, 0.6016], ["Ga", 0.005, 0.0062, 0.6029], ["Ga", 0.1689, 0.3417, 0.602], ["Ga", 0.3404, 0.6727, 0.6018], ["Ga", 0.3308, 0.1715, 0.6005], ["Ga", 0.5031, 0.5066, 0.6025], ["Ga", 0.6665, 0.837, 0.6033], ["Ga", 0.5005, 0.0046, 0.6027], ["Ga", 0.6648, 0.3369, 0.6017], ["Ga", 0.8315, 0.6812, 0.5986], ["Ga", 0.8356, 0.1737, 0.6041], ["N", 0.1716, 0.6697, 0.5876], ["N", 0.3316, 0.0021, 0.5889], ["N", 0.1665, 0.174, 0.5876], ["N", 0.3367, 0.5047, 0.588], ["N", 0.5037, 0.8413, 0.5883], ["N", 0.5009, 0.3384, 0.5881], ["N", 0.6614, 0.6723, 0.5866], ["N", 0.8348, 0.0054, 0.5899], ["N", 0.6686, 0.1719, 0.5891], ["N", 0.837, 0.507, 0.5899], ["N", 0.0036, 0.8418, 0.587], ["N", 0.9996, 0.3368, 0.5884], ["Ga", 0.1678, 0.6671, 0.5461], ["Ga", 0.3333, 1.0, 0.5467], ["Ga", 0.1661, 0.1675, 0.5462], ["Ga", 0.3339, 0.5005, 0.5464], ["Ga", 0.5009, 0.8344, 0.5466], ["Ga", 0.5001, 0.3345, 0.5462], ["Ga", 0.6647, 0.6674, 0.5456], ["Ga", 0.8334, 0.0006, 0.5473], ["Ga", 0.6672, 0.1669, 0.5468], ["Ga", 0.8341, 0.5007, 0.5468], ["Ga", 0.0014, 0.8355, 0.5457], ["Ga", 0.9998, 0.3332, 0.5465], ["N", 0.0, 0.5, 0.5324], ["N", 0.1667, 0.8333, 0.5324], ["N", 0.0, 0.0, 0.5324], ["N", 0.1667, 0.3333, 0.5324], ["N", 0.3333, 0.6667, 0.5324], ["N", 0.3333, 0.1667, 0.5324], ["N", 0.5, 0.5, 0.5324], ["N", 0.6667, 0.8333, 0.5324], ["N", 0.5, 0.0, 0.5324], ["N", 0.6667, 0.3333, 0.5324], ["N", 0.8333, 0.6667, 0.5324], ["N", 0.8333, 0.1667, 0.5324], ["Ga", 0.0, 0.5, 0.4904], ["Ga", 0.1667, 0.8333, 0.4904], ["Ga", 0.0, 0.0, 0.4904], ["Ga", 0.1667, 0.3333, 0.4904], ["Ga", 0.3333, 0.6667, 0.4904], ["Ga", 0.3333, 0.1667, 0.4904], ["Ga", 0.5, 0.5, 0.4904], ["Ga", 0.6667, 0.8333, 0.4904], ["Ga", 0.5, 0.0, 0.4904], ["Ga", 0.6667, 0.3333, 0.4904], ["Ga", 0.8333, 0.6667, 0.4904], ["Ga", 0.8333, 0.1667, 0.4904], ["N", 0.1667, 0.6667, 0.4767], ["N", 0.3333, 1.0, 0.4767], ["N", 0.1667, 0.1667, 0.4767], ["N", 0.3333, 0.5, 0.4767], ["N", 0.5, 0.8333, 0.4767], ["N", 0.5, 0.3333, 0.4767], ["N", 0.6667, 0.6667, 0.4767], ["N", 0.8333, 1.0, 0.4767], ["N", 0.6667, 0.1667, 0.4767], ["N", 0.8333, 0.5, 0.4767], ["N", 0.0, 0.8333, 0.4767], ["N", 1.0, 0.3333, 0.4767], ["Ga", 0.1667, 0.6667, 0.4347], ["Ga", 0.3333, 1.0, 0.4347], ["Ga", 0.1667, 0.1667, 0.4347], ["Ga", 0.3333, 0.5, 0.4347], ["Ga", 0.5, 0.8333, 0.4347], ["Ga", 0.5, 0.3333, 0.4347], ["Ga", 0.6667, 0.6667, 0.4347], ["Ga", 0.8333, 1.0, 0.4347], ["Ga", 0.6667, 0.1667, 0.4347], ["Ga", 0.8333, 0.5, 0.4347], ["Ga", 0.0, 0.8333, 0.4347], ["Ga", 1.0, 0.3333, 0.4347], ["N", 0.0, 0.5, 0.421], ["N", 0.1667, 0.8333, 0.421], ["N", 0.0, 0.0, 0.421], ["N", 0.1667, 0.3333, 0.421], ["N", 0.3333, 0.6667, 0.421], ["N", 0.3333, 0.1667, 0.421], ["N", 0.5, 0.5, 0.421], ["N", 0.6667, 0.8333, 0.421], ["N", 0.5, 0.0, 0.421], ["N", 0.6667, 0.3333, 0.421], ["N", 0.8333, 0.6667, 0.421], ["N", 0.8333, 0.1667, 0.421], ["Ga", 0.0, 0.5, 0.379], ["Ga", 0.1667, 0.8333, 0.379], ["Ga", 0.0, 0.0, 0.379], ["Ga", 0.1667, 0.3333, 0.379], ["Ga", 0.3333, 0.6667, 0.379], ["Ga", 0.3333, 0.1667, 0.379], ["Ga", 0.5, 0.5, 0.379], ["Ga", 0.6667, 0.8333, 0.379], ["Ga", 0.5, 0.0, 0.379], ["Ga", 0.6667, 0.3333, 0.379], ["Ga", 0.8333, 0.6667, 0.379], ["Ga", 0.8333, 0.1667, 0.379], ["N", 0.1667, 0.6667, 0.3653], ["N", 0.3333, 1.0, 0.3653], ["N", 0.1667, 0.1667, 0.3653], ["N", 0.3333, 0.5, 0.3653], ["N", 0.5, 0.8333, 0.3653], ["N", 0.5, 0.3333, 0.3653], ["N", 0.6667, 0.6667, 0.3653], ["N", 0.8333, 1.0, 0.3653], ["N", 0.6667, 0.1667, 0.3653], ["N", 0.8333, 0.5, 0.3653], ["N", 0.0, 0.8333, 0.3653], ["N", 1.0, 0.3333, 0.3653], ["H", 0.3333, 1.0, 0.3434], ["H", 0.1667, 0.1667, 0.3434], ["H", 0.3333, 0.5, 0.3434], ["H", 0.5, 0.8333, 0.3434], ["H", 0.6667, 0.6667, 0.3434], ["H", 0.6667, 0.1667, 0.3434], ["H", 0.8333, 0.5, 0.3434], ["H", 0.0, 0.8333, 0.3434], ["H", 1.0, 0.3333, 0.3434], ["Ga", 0.9954, 0.4906, 0.0004], ["Ga", 0.1662, 0.8315, 0.0006], ["Ga", 0.0005, 0.9956, 0.9986], ["Ga", 0.1657, 0.3269, 0.9991], ["Ga", 0.3342, 0.6594, 0.0013], ["Ga", 0.3327, 0.1608, 0.0005], ["Ga", 0.4997, 0.4931, 0.0007], ["Ga", 0.6678, 0.8269, 0.9996], ["Ga", 0.5, 0.9954, 0.0001], ["Ga", 0.6652, 0.3291, 0.001], ["Ga", 0.8328, 0.6607, 0.9994], ["Ga", 0.8324, 0.1598, 0.9983], ["N", 0.1649, 0.6612, 0.013], ["N", 0.3339, 0.995, 0.0142], ["N", 0.1653, 0.1613, 0.0134], ["N", 0.3317, 0.4921, 0.0141], ["N", 0.5013, 0.8288, 0.0135], ["N", 0.4985, 0.327, 0.0146], ["N", 0.6671, 0.6614, 0.0137], ["N", 0.8337, 0.9954, 0.0129], ["N", 0.6679, 0.1621, 0.0134], ["N", 0.8328, 0.4959, 0.0141], ["N", 0.9981, 0.8291, 0.0134], ["N", 0.9987, 0.3258, 0.0131], ["Ga", 0.1662, 0.666, 0.0554], ["Ga", 0.3337, 0.9997, 0.0558], ["Ga", 0.1663, 0.166, 0.0553], ["Ga", 0.3329, 0.4983, 0.0557], ["Ga", 0.5007, 0.8332, 0.0555], ["Ga", 0.4997, 0.3325, 0.0559], ["Ga", 0.667, 0.6662, 0.0555], ["Ga", 0.8337, 0.9997, 0.055], ["Ga", 0.6673, 0.1661, 0.0553], ["Ga", 0.8333, 0.4999, 0.0557], ["Ga", 0.9994, 0.8331, 0.0553], ["Ga", 0.9998, 0.3319, 0.0552], ["N", 0.0, 0.5, 0.0694], ["N", 0.1667, 0.8333, 0.0694], ["N", 0.0, 0.0, 0.0694], ["N", 0.1667, 0.3333, 0.0694], ["N", 0.3333, 0.6667, 0.0694], ["N", 0.3333, 0.1667, 0.0694], ["N", 0.5, 0.5, 0.0694], ["N", 0.6667, 0.8333, 0.0694], ["N", 0.5, 0.0, 0.0694], ["N", 0.6667, 0.3333, 0.0694], ["N", 0.8333, 0.6667, 0.0694], ["N", 0.8333, 0.1667, 0.0694], ["Ga", 0.0, 0.5, 0.1114], ["Ga", 0.1667, 0.8333, 0.1114], ["Ga", 0.0, 0.0, 0.1114], ["Ga", 0.1667, 0.3333, 0.1114], ["Ga", 0.3333, 0.6667, 0.1114], ["Ga", 0.3333, 0.1667, 0.1114], ["Ga", 0.5, 0.5, 0.1114], ["Ga", 0.6667, 0.8333, 0.1114], ["Ga", 0.5, 0.0, 0.1114], ["Ga", 0.6667, 0.3333, 0.1114], ["Ga", 0.8333, 0.6667, 0.1114], ["Ga", 0.8333, 0.1667, 0.1114], ["N", 0.1667, 0.6667, 0.1252], ["N", 0.3333, 1.0, 0.1252], ["N", 0.1667, 0.1667, 0.1252], ["N", 0.3333, 0.5, 0.1252], ["N", 0.5, 0.8333, 0.1252], ["N", 0.5, 0.3333, 0.1252], ["N", 0.6667, 0.6667, 0.1252], ["N", 0.8333, 1.0, 0.1252], ["N", 0.6667, 0.1667, 0.1252], ["N", 0.8333, 0.5, 0.1252], ["N", 0.0, 0.8333, 0.1252], ["N", 1.0, 0.3333, 0.1252], ["Ga", 0.1667, 0.6667, 0.1671], ["Ga", 0.3333, 1.0, 0.1671], ["Ga", 0.1667, 0.1667, 0.1671], ["Ga", 0.3333, 0.5, 0.1671], ["Ga", 0.5, 0.8333, 0.1671], ["Ga", 0.5, 0.3333, 0.1671], ["Ga", 0.6667, 0.6667, 0.1671], ["Ga", 0.8333, 1.0, 0.1671], ["Ga", 0.6667, 0.1667, 0.1671], ["Ga", 0.8333, 0.5, 0.1671], ["Ga", 0.0, 0.8333, 0.1671], ["Ga", 1.0, 0.3333, 0.1671], ["N", 0.0, 0.5, 0.1809], ["N", 0.1667, 0.8333, 0.1809], ["N", 0.0, 0.0, 0.1809], ["N", 0.1667, 0.3333, 0.1809], ["N", 0.3333, 0.6667, 0.1809], ["N", 0.3333, 0.1667, 0.1809], ["N", 0.5, 0.5, 0.1809], ["N", 0.6667, 0.8333, 0.1809], ["N", 0.5, 0.0, 0.1809], ["N", 0.6667, 0.3333, 0.1809], ["N", 0.8333, 0.6667, 0.1809], ["N", 0.8333, 0.1667, 0.1809], ["Ga", 0.0, 0.5, 0.2229], ["Ga", 0.1667, 0.8333, 0.2229], ["Ga", 0.0, 0.0, 0.2229], ["Ga", 0.1667, 0.3333, 0.2229], ["Ga", 0.3333, 0.6667, 0.2229], ["Ga", 0.3333, 0.1667, 0.2229], ["Ga", 0.5, 0.5, 0.2229], ["Ga", 0.6667, 0.8333, 0.2229], ["Ga", 0.5, 0.0, 0.2229], ["Ga", 0.6667, 0.3333, 0.2229], ["Ga", 0.8333, 0.6667, 0.2229], ["Ga", 0.8333, 0.1667, 0.2229], ["N", 0.1667, 0.6667, 0.2366], ["N", 0.3333, 1.0, 0.2366], ["N", 0.1667, 0.1667, 0.2366], ["N", 0.3333, 0.5, 0.2366], ["N", 0.5, 0.8333, 0.2366], ["N", 0.5, 0.3333, 0.2366], ["N", 0.6667, 0.6667, 0.2366], ["N", 0.8333, 1.0, 0.2366], ["N", 0.6667, 0.1667, 0.2366], ["N", 0.8333, 0.5, 0.2366], ["N", 0.0, 0.8333, 0.2366], ["N", 1.0, 0.3333, 0.2366], ["H", 0.3333, 1.0, 0.2585], ["H", 0.1667, 0.1667, 0.2585], ["H", 0.3333, 0.5, 0.2585], ["H", 0.5, 0.8333, 0.2585], ["H", 0.6667, 0.6667, 0.2585], ["H", 0.6667, 0.1667, 0.2585], ["H", 0.8333, 0.5, 0.2585], ["H", 0.0, 0.8333, 0.2585], ["H", 1.0, 0.3333, 0.2585], ["Mg", 0.4947, 0.3175, 0.9428], ["Mg", 0.7108, 0.074, 0.7955], ["O", 0.6878, 0.2422, 0.7956], ["O", 0.8355, 0.3795, 0.6973], ["O", 0.859, 0.9225, 0.7107], ["O", 0.5172, 0.677, 0.696], ["O", 0.214, 0.8126, 0.7809], ["O", 0.3545, 0.1477, 0.8072], ["Y", 0.161, 0.6542, 0.9397], ["O", 0.461, 0.2903, 0.8597], ["Mg", 0.4206, 0.5448, 0.8118], ["Mg", 0.6599, 0.1671, 0.942], ["O", 0.315, 0.582, 0.7828], ["Y", 0.4879, 0.4918, 0.8842], ["O", 0.6034, 0.5495, 0.8064], ["O", 0.7645, 0.4902, 0.7553], ["Y", 0.2516, 0.8388, 0.7285], ["O", 0.3334, 0.6447, 0.9618], ["O", 0.5086, 0.5096, 0.6426], ["O", 0.505, 0.6352, 0.9155], ["Y", 0.9992, 0.3167, 0.9287], ["Mg", 0.0293, 0.9717, 0.8833], ["O", 0.0067, 0.9937, 0.9585], ["O", 0.7655, 0.4421, 0.8473], ["O", 0.4173, 0.5989, 0.8525], ["O", 0.1728, 0.3618, 0.6414], ["O", 0.1847, 0.5025, 0.9097], ["Y", 0.7487, 0.792, 0.8052], ["O", 0.0129, 0.6629, 0.9089], ["O", 0.6712, 0.8154, 0.9597], ["O", 0.4787, 0.1911, 0.6904], ["Mg", 0.3482, 0.5151, 0.6627], ["O", 0.0358, 0.3436, 0.7485], ["O", 0.2713, 0.803, 0.8496], ["O", 0.9134, 0.19, 0.8061], ["O", 0.8344, 0.654, 0.9593], ["Y", 0.6424, 0.8698, 0.7288], ["Mg", 0.338, 0.9961, 0.9393], ["O", 0.8386, 0.1893, 0.6447], ["O", 0.6628, 0.8378, 0.6433], ["Y", 0.9795, 0.1273, 0.7362], ["Y", 0.8468, 0.5462, 0.6546], ["O", 0.6792, 0.7418, 0.7611], ["O", 0.676, 0.4983, 0.9062], ["O", 0.9929, 0.1396, 0.9023], ["O", 0.9528, 0.8058, 0.8014], ["Y", 0.8642, 0.6479, 0.8785], ["O", 0.8129, 0.6968, 0.6367], ["O", 0.7235, 0.1513, 0.8524], ["Mg", 0.1777, 0.1582, 0.94], ["O", 0.8015, 0.6441, 0.6906], ["O", 0.3226, 0.179, 0.64], ["O", 0.3322, 0.1543, 0.9611], ["Mg", 0.4792, 0.3333, 0.66], ["O", 0.4294, 0.3968, 0.7505], ["Y", 0.5832, 0.3385, 0.816], ["Y", 0.6666, 0.2786, 0.8818], ["O", 0.0541, 0.4035, 0.8447], ["Y", 0.4954, 0.8171, 0.9334], ["Mg", 0.3011, 0.2518, 0.7795], ["Mg", 0.2883, 0.2283, 0.8366], ["O", 0.7599, 0.0815, 0.753], ["O", 0.3325, 0.3481, 0.6866], ["Mg", 0.8208, 0.4808, 0.9399], ["O", 0.1652, 0.141, 0.752], ["O", 0.4988, 0.011, 0.6425], ["O", 0.3205, 0.8231, 0.9122], ["Mg", 0.5008, 0.8419, 0.6654], ["Y", 0.333, 0.217, 0.7185], ["O", 0.9588, 0.4713, 0.7919], ["Y", 0.1107, 0.3963, 0.7939], ["Y", 0.6572, 0.1794, 0.6725], ["O", 0.6615, 0.3282, 0.9616], ["O", 0.166, 0.8363, 0.9608], ["Y", 0.2227, 0.588, 0.8658], ["O", 0.8126, 0.3228, 0.9144], ["O", 0.825, 0.1483, 0.958], ["Mg", 0.1708, 0.203, 0.6597], ["Mg", 0.6189, 0.5435, 0.7613], ["O", 0.5001, 0.1652, 0.9138], ["Y", 0.8245, 0.3143, 0.7569], ["Mg", 0.9702, 0.8311, 0.706], ["Mg", 0.1896, 0.8376, 0.8862], ["O", 0.0215, 0.0279, 0.642], ["O", 0.8702, 0.8199, 0.9074], ["Mg", 0.9982, 0.8211, 0.9399], ["O", 0.1646, 0.3187, 0.9589], ["O", 0.6591, 0.3482, 0.6423], ["Mg", 0.2034, 0.6775, 0.6609], ["O", 0.357, 0.678, 0.641], ["O", 0.3288, 0.8346, 0.687], ["Y", 0.8288, 0.9753, 0.9296], ["O", 0.2736, 0.35, 0.8107], ["O", 0.0223, 0.518, 0.6425], ["O", 0.6521, 0.9611, 0.9035], ["O", 0.1911, 0.0023, 0.9086], ["Mg", 0.6616, 0.6408, 0.9406], ["O", 0.0228, 0.7035, 0.7289], ["O", 0.1162, 0.0977, 0.851], ["O", 0.3457, 0.3248, 0.9134], ["Y", 0.9495, 0.1546, 0.8511], ["Mg", 0.3376, 0.482, 0.9399], ["Y", 0.6001, 0.9204, 0.8571], ["Mg", 0.8387, 0.539, 0.7174], ["Y", 0.0197, 0.3665, 0.6753], ["O", 0.6578, 0.9981, 0.6903], ["Mg", 0.6579, 0.6736, 0.6647], ["O", 0.0285, 0.1876, 0.6911], ["O", 0.2096, 0.54, 0.6926], ["Y", 0.3006, 0.9912, 0.6634], ["Y", 0.1751, 0.9113, 0.8209], ["Y", 0.979, 0.6614, 0.7756], ["Y", 0.8459, 0.0072, 0.6671], ["Mg", 0.349, 0.1716, 0.8931], ["O", 0.042, 0.8245, 0.86], ["O", 0.5011, 0.9941, 0.9602], ["O", 0.5723, 0.8803, 0.8074], ["O", 0.186, 0.9798, 0.7042], ["Mg", 0.3855, 0.7821, 0.785], ["O", 0.5009, 0.4833, 0.9615], ["O", 0.1487, 0.806, 0.6409], ["O", 0.9832, 0.4761, 0.9605], ["Mg", 0.8589, 0.3463, 0.826], ["O", 0.7879, 0.9196, 0.8462], ["O", 0.4151, 0.7863, 0.7424], ["Y", 0.3474, 0.5618, 0.7284]]}, "definitions": "The barrier for holes is the channel's valence edge less the insulator's, and that for electrons is the insulator's conduction edge less the channel's. By our own rule, the glass's valence edge passes over one filled level for every 20 anions, which in oxides usually puts it 0.2 to 0.7 eV under the highest, and with nitrogen can put it further. Its conduction edge passes over up to as many empty levels that are spread over fewer than ten atoms.", "run_times": ["r²SCAN and HSE06 on the channel's crystal (4 atoms): 11 s on 16 vCPUs (Intel Xeon).", "melt, quench and vibrations of the glass with PET-MAD, 6 runs (108 atoms): 1,428 to 1,977 s each on 4 vCPUs (AMD EPYC).", "r²SCAN relaxation of the glass in the DFT code, 6 runs (108 atoms): 84 to 479 s each on 16 vCPUs (AMD EPYC, Intel Xeon).", "levels of the glass in the DFT code, once with HSE06 and twice with dielectric-dependent PBE0, 6 runs (108 atoms): 195 to 563 s each on 16 vCPUs (AMD EPYC, Intel Xeon).", "melt and quench of the insulator on the channel with PET-MAD, 10 runs (294 atoms): 842 to 1,812 s each on 16 vCPUs (AMD EPYC, Intel Xeon).", "r²SCAN relaxation of the stack in the DFT code, 10 runs (384 atoms): 378 to 953 s each on 16 vCPUs (AMD EPYC, Intel Xeon)."]}